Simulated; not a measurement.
{"step": "Ni(CO)* → Ni* + CO*", "face": "δ-Ni₂Si(100)", "about": "Part of a network of reactions for the thermal atomic layer deposition of Ni2Si on itself. The slab was cut from the crystal at rev-vdW-DF2's lattice (a = 5.016, b = 3.715, c = 7.040 Å), and is 6.9 Å thick, with its lowest 44% of atoms held and Ni outermost. In rev-vdW-DF2 it had the lowest surface energy, by only 1 to 3%, of 57 endings of 9 low-index faces that aren't polar, each in its smallest cell, at chemical potentials midway between those of the film's equilibria with its two neighbouring solids. In rev-vdW-DF2's tests of this slab with Cl, CO and an adatom, a finer k-mesh than the energies' moved an energy of adsorption by up to 0.007 eV (0.5%), a wider cell (where the site was the same) by 0.009 eV (0.7%), and more held layers by 0.07 eV (5.0%), where the percentages are of those energies' mean size. The film is taken to be this form of the crystal, though it may grow in another, or be amorphous.", "method": "Plane-wave PAW DFT in our DFT code. rev-vdW-DF2 made the structures and vibrations, from starts that learned potentials proposed, and r²SCAN+rVV10, optB88-vdW and RPBE are single points on those structures. optB88-vdW is close kin to rev-vdW-DF2, so their agreement shows little, and RPBE has no dispersion, so it binds large fragments too weakly. A star marks what is adsorbed. Each fragment is alone in its cell on a clean face, where a film that grows is crowded and rough. Energies are electronic, with no zero-point energy unless they say so. The slab is Ni48Si24, with its lowest 32 atoms held, in a cell of 1.05 nm² by 22.5 Å, with a dipole correction. Its k-mesh is 2×2 shifted for structures and 3×3 for energies, which are extrapolated from a Gaussian smearing of 0.2 eV. Each energy had a search for lower electronic states. rev-vdW-DF2's also tested for a magnet, and the other methods have spin only where it found one. Wavenumbers are with the slab held still, so by the reduced mass the stretch of a bond to one of its atoms is too low, by up to about half where that atom is much the lighter. Reactants and products are each at their lowest found, and apart, from runs that aren't among those timed here. Atoms count as bonded within 1.22 times the sum of their covalent radii plus 0.1 Å, and hollows of different stacking aren't told apart.", "search": "The learned potential PET-MAD began 18 scans and 40 guesses with the bonds half made, and refined the lowest, which it also tried at 24 other places. Another learned potential climbed from 32 copies of the lowest tops. DFT tried 3 of the lowest paths, and a lower one may exist. Moves between sites and conformers are taken to be faster than the step. One calculator jumped between all these structures, which is the likely cause of any warning on its trajectory's energy.", "known_errors": ["Against 15 barriers of small molecules on Ru, Rh, Ir and NiAl, derived from measurements (three are those of functionals that match molecular beams, one of them RPBE), the mean absolute error was 0.41 eV (46% of the mean size) in rev-vdW-DF2, 0.50 (55%) in r²SCAN+rVV10, 0.35 (39%) in optB88-vdW and 0.16 (18%) in RPBE. On average rev-vdW-DF2 put the 7 from the gas 0.56 eV (77%) too low, the 5 splittings on the surface 0.29 eV (31%) too low and the 3 recombinations 0.28 eV (22%) too high. In rev-vdW-DF2, 29 differences between them of over 0.2 eV (0.87 on average) were 58% off, and 86% had the right sign. So rev-vdW-DF2 missed our pass mark (0.2 eV and 25%, with differences under 50% off and 85% right in sign). RPBE met it. Trends between faces are barely tested. No measured case had a halogen, a precursor or a large ligand, or was on Mo or a silicide.", "In all 26 whole reactions that were checked against tabulated enthalpies (of metal halides, carbonyls and RuO₄), all four methods put the way from the gaseous precursor to the film too far uphill, by a mean 1.6 to 1.9 eV a molecule (47% to 57% of the mean size). Their spread doesn't show this error, and how it's shared among the steps is unknown.", "A random 162 steps were searched again on PET-MAD alone, about three times as hard and from another seed. In rev-vdW-DF2 its top was over 0.1 eV lower (about 14% of a typical barrier) in 24, and that much higher in 11. Only 10 of the lower ones were converged saddles that lead to the products, and those were at most 0.5 eV lower.", "As a test of the program alone, VASP made r²SCAN+rVV10 single points on the same structures for 1099 steps of smaller fragments without spin. Its barriers differed from our DFT code's by a mean 0.004 eV (0.6% of their mean size), and by at most 0.03."], "outcome": "The top is a saddle that was converged on DFT's forces, with a negative curvature along its mode. DFT relaxations from its two sides gave the structures before and after it. Those could stop at 0.05 eV/Å, so either may be a shelf and no true minimum.", "top_above_the_reactants_eV": {"rev-vdW-DF2": 0.47, "r²SCAN+rVV10": 0.45, "optB88-vdW": 0.52, "RPBE": 0.52, "range": "0.07 eV, 14% of their mean size (0.07 eV without RPBE)"}, "reaction_energy_eV": {"rev-vdW-DF2": 0.04, "r²SCAN+rVV10": 0.05, "optB88-vdW": 0.04, "RPBE": 0.02, "range": "0.03 eV, of values near zero (0.01 eV without RPBE)", "signs": "too near zero to tell"}, "rates": {"about": "By transition-state theory, at kT/h over the highest in free energy of the top and the two sides, with no tunnelling, diffusion or count of equivalent paths. Where two fragments meet, a constant is per site, and is to be multiplied by both coverages. The adsorbate's atoms vibrate harmonically on a rigid slab, with imaginary modes and those under 50 cm⁻¹ raised to that, which understates the entropy of what is loosely bound.", "°C": [200, 300, 400], "forward": {"rev-vdW-DF2_zero_point_change_to_the_top_eV": -0.02, "rev-vdW-DF2_prefactor_over_the_top_at_300_°C_per_s": "2.7e+12", "log10_rate_constant_per_s": {"rev-vdW-DF2": [7.6, 8.4, 9.0], "r²SCAN+rVV10": [7.8, 8.6, 9.2], "optB88-vdW": [7.0, 8.0, 8.7], "RPBE": [7.1, 8.1, 8.7], "range": [0.8, 0.6, 0.5], "range_without_RPBE": [0.8, 0.6, 0.5]}}, "backward": {"rev-vdW-DF2_zero_point_change_to_the_top_eV": -0.02, "rev-vdW-DF2_prefactor_over_the_top_at_300_°C_per_s": "3.0e+12", "log10_rate_constant_per_s": {"rev-vdW-DF2": [8.0, 8.8, 9.3], "r²SCAN+rVV10": [8.4, 9.2, 9.7], "optB88-vdW": [7.4, 8.3, 9.0], "RPBE": [7.4, 8.3, 8.9], "range": [1.0, 0.9, 0.8], "range_without_RPBE": [1.0, 0.9, 0.7]}}}, "in_rev-vdW-DF2": {"apart": {"Ni(CO)*": "Ni to 3 Ni and 3 Si", "Ni*": "Ni to 4 Ni and 3 Si", "CO*": "C to 1 Ni"}, "along_the_path": {"before": {"eV_against_the_top_on_the_structures_mesh": -0.09, "parting_Ni1–C2_Å": 1.94, "bonded": "Ni to 3 Ni and 2 Si; C to 1 Ni"}, "top": {"eV_against_the_top_on_the_structures_mesh": 0.0, "parting_Ni1–C2_Å": 2.55, "bonded": "Ni to 4 Ni and 2 Si; C to 1 Ni"}, "after": {"eV_against_the_top_on_the_structures_mesh": -0.41, "parting_Ni1–C2_Å": 4.17, "bonded": "Ni to 4 Ni and 3 Si; C to 1 Ni"}}, "at_the_top": {"bonds_to_the_slab_Å": {"Ni1–Si(s)": [2.23, 2.27], "Ni1–Ni(s)": [2.38, 2.61, 2.75, 2.78], "C2–Ni(s)": [1.77]}, "own_bonds_Å": {"C2–O3": 1.16}, "bader_charge_e": -0.32, "bader_charges_e": {"Ni1": -0.07, "C2": 0.86, "O3": -1.1}, "work_function_eV": {"clean": 4.95, "with_it": 5.08}, "d_band_centre_of_the_bonded_atoms_when_clean_eV": -1.56, "largest_move_of_a_slab_atom_Å": 0.24, "wavenumbers_cm-1": "56i 49 73 168 211 296 378 405 1970", "structure_Å": "Ni1 0.00 0.00 0.55; C2 2.17 0.38 1.84; O3 2.01 0.47 2.99; Ni(s) -1.03 -0.98 -1.84; Ni(s) 0.72 0.86 -1.54; Si(s) 1.15 -1.43 -0.72; Si(s) -1.55 1.16 -0.63; Ni(s) 2.56 0.29 0.12; Ni(s) 0.04 2.69 -0.01"}}, "run_times": ["a search for a fragment's poses with the learned potential PET-MAD (75 atoms): 442 s on 16 vCPUs (AMD EPYC).", "a search for a step's saddles with the learned potential PET-MAD (75 atoms): 1,588 s on 16 vCPUs (AMD EPYC).", "rev-vdW-DF2 search for a saddle and its ends in our DFT code, with the learned potential PET-MAD choosing the steps, 2 runs (75 atoms): 316 to 1,145 s each on 16 vCPUs (AMD EPYC).", "rev-vdW-DF2 relaxation of a slab in our DFT code (72 atoms): 23 s on 16 vCPUs (AMD EPYC).", "rev-vdW-DF2 single point on a slab in our DFT code, with a search for lower electronic states, 3 runs (72 to 75 atoms): 21 to 221 s each on 16 vCPUs (AMD EPYC).", "r²SCAN+rVV10 single point on a slab in our DFT code, with a search for lower electronic states, 2 runs (72 to 75 atoms): 89 to 135 s each on 16 vCPUs (AMD EPYC).", "optB88-vdW single point on a slab in our DFT code, with a search for lower electronic states, 2 runs (72 to 75 atoms): 32 to 36 s each on 16 vCPUs (AMD EPYC).", "RPBE single point on a slab in our DFT code, with a search for lower electronic states, 2 runs (72 to 75 atoms): 26 to 42 s each on 16 vCPUs (AMD EPYC).", "searches for saddles and their ends with a learned potential, and not DFT (75 atoms): 69 s on one shared H100.", "rev-vdW-DF2 force constants of an adsorbate by finite differences in our DFT code (75 atoms): 291 s on 16 vCPUs (AMD EPYC)."]}